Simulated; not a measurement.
{"formula": "PdAg2Au3", "space_group": "Fddd", "property": "plasma frequency and Fermi velocity", "method": {"name": "r²SCAN", "program": "The DFT code and BoltzTraP2 26.3.1", "known_error": "In our tests on 28 metals, its plasma frequencies missed the measured ones by 13% in the median and were mostly too high, most of all in the magnets Fe and FeSn, at 1.7 and 2.6 times the measured."}, "notes": ["BoltzTraP2 interpolated the bands from 6354 irreducible k-points. The sums over the Fermi surface are at 300 K, without spin–orbit coupling. The plasma frequency is Drude's, unscreened. All electrons are taken to have one mean free path λ, which isn't calculated. Correlations that make electrons heavier are left out.", "The remaining notes are on the crystal's structure and ground state.", "The crystal's relaxation began in space group C2/c with 12 atoms in the primitive cell, and ended within 0.03 Å of the higher symmetry of space group Fddd."], "structure": {"origin_choice": 2, "cell": {"a": 5.764, "b": 8.17, "c": 17.276}, "sites": [["Pd", "8a", 0.125, 0.125, 0.125], ["Ag", "16g", 0.125, 0.125, 0.2919], ["Au", "8b", 0.125, 0.125, 0.625], ["Au", "16g", 0.125, 0.125, 0.4577]], "relaxed_in": "r²SCAN", "starting_structure": "a calculated one from the Alexandria database"}, "values": {"plasma_frequency_eV": 6.51, "rms_fermi_velocity_1e5_m_per_s": 10.1, "resistivity_times_mean_free_path_1e-16_ohm_m2": 12.1, "lowest_plasma_frequency_eV": 6.11, "highest_plasma_frequency_eV": 7.0, "resistivity_times_mean_free_path_along_best_axis_1e-16_ohm_m2": 10.8, "resistivity_times_mean_free_path_along_worst_axis_1e-16_ohm_m2": 13.2}, "ground_state": {"method": "r²SCAN", "program": "dft", "energy_above_hull_meV_per_atom": 15, "magnetic_order": "none"}, "notes_on_the_results": {"notes": ["The plasma frequency is 7.00 eV along b, 6.38 along c and 6.11 along a, with a root mean square of 6.51. On their own k-mesh, these sums have 0.27 states per eV and atom at the Fermi level.", "The resistivity times λ is 10.8 × 10⁻¹⁶ Ω m² along b, 12.6 along c and 13.2 along a, with a harmonic mean of 12.1.", "The remaining notes are on the crystal's structure and ground state.", "Another structure of this formula, one from Alexandria in space group P2_1/m, lies 12 meV per atom below the crystal."]}, "run_times": {"this_property": ["r²SCAN single point with band energies, 20 runs (12 atoms, 252 k-points): from 23 s (bands at 320 k-points) to 2.0 min (bands at 706 k-points) on 16 vCPUs, summing to 20 min.", "BoltzTraP2, band interpolation and Boltzmann transport, 4 runs (12 atoms, 7 bands): from 11 s (320 irreducible k-points) to 39 s (2,318 irreducible k-points) on 4 vCPUs (AMD EPYC), summing to 79 s.", "BoltzTraP2, band interpolation and Boltzmann transport (12 atoms, 7 bands, 6,354 irreducible k-points): 1.7 min on 32 vCPUs (Intel Xeon).", "Together these used 6.4 vCPU-hours."]}}